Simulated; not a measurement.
{"formula": "Ru6Ga5Al", "space_group": "Cmmm", "property": "relaxed structure and formation energy", "method": {"name": "r²SCAN", "program": "dft", "known_error": "On alloys and other crystals with few anions or none in our tests, it missed measured formation enthalpies by 0.05 eV per atom and volumes by 1.5% on average. Its competing phases and elements may have used any of our builds. Put on one zero, their energies agreed within 0.13 meV per atom in nine of ten, but about one magnetic run in fifty ended in another state."}, "notes": ["A learned potential took the relaxation's first steps, and DFT finished it. No distortion of lower symmetry was looked for, except any that an order of spins or orbitals brings, so the crystal may be unstable against one.", "The hull is built from a list of measured and predicted phases of these elements, in the same method. Most of those were relaxed by a learned potential and then loosely by DFT, which in a few left the potential's cell as it was.", "In our tests the cohesive energies of 22 transition metals missed by 0.4 eV per atom on average, and a compound carries its elements' errors in proportion.", "The states at the Fermi level are averaged over about 0.1 eV.", "A label such as Ru1 counts that element's sites, in the structure's order.", "The formation energy is relative to hcp Ru, α-Ga and fcc Al.", "Our list of phases has no other structure of this formula, so none was compared."], "structure": {"cell": {"a": 4.238, "b": 12.716, "c": 5.984}, "sites": [["Ru", "4k", 0, 0, 0.248], ["Ru", "8n", 0, 0.3327, 0.2508], ["Ga", "2b", 0.5, 0, 0], ["Ga", "4i", 0, 0.1666, 0], ["Ga", "4j", 0, 0.1645, 0.5], ["Al", "2c", 0.5, 0, 0.5]], "relaxed_in": "r²SCAN", "before_relaxation": {"source": "a calculated one from the Alexandria database", "space_group": "Cmmm", "cell": {"a": 4.281, "b": 12.846, "c": 6.046}, "sites": [["Ru", "4k", 0, 0, 0.2486], ["Ru", "8n", 0, 0.3328, 0.2509], ["Ga", "2b", 0.5, 0, 0], ["Ga", "4i", 0, 0.1665, 0], ["Ga", "4j", 0, 0.1645, 0.5], ["Al", "2c", 0.5, 0, 0.5]]}}, "values": {"formation_energy_eV_per_atom": -0.392, "energy_above_hull_meV_per_atom": 2, "cohesive_energy_eV_per_atom": 5.02, "band_gap_eV": 0.0, "states_at_fermi_level_per_eV_per_atom": 0.86, "unenhanced_sommerfeld_coefficient_mJ_per_K2_per_mol_of_atoms": 2.04, "density_g_per_cm3": 10.11, "volume_Å3_per_atom": 13.44, "magnetic_order": "none", "dimensions_of_bonding": 3, "is_polar": false, "nearest_neighbours_Å": {"Ru–Ga": 2.58, "Ru–Al": 2.6}, "neighbours": {"Ru1": "6 Ga (2 at 2.58 and 4 at 2.59 Å), 2 Al at 2.60 Å and 6 Ru (1 at 2.97, 4 at 3.00 and 1 at 3.02 Å)", "Ru2": "7 Ga (3 at 2.59, 3 at 2.60 and 1 at 2.61 Å), 1 Al at 2.60 Å and 6 Ru (3 at 2.98 and 3 at 3.00 Å)", "Ga1": "8 Ru (4 at 2.59 and 4 at 2.60 Å), 2 Al at 2.99 Å and 4 Ga at 3.00 Å", "Ga2": "8 Ru (4 at 2.59 and 4 at 2.60 Å) and 6 Ga (2 at 2.99 and 4 at 3.00 Å)", "Ga3": "8 Ru (2 at 2.58, 4 at 2.59 and 2 at 2.61 Å), 2 Al at 2.98 Å and 4 Ga (2 at 2.99 and 2 at 3.04 Å)", "Al": "8 Ru at 2.60 Å and 6 Ga (4 at 2.98 and 2 at 2.99 Å)"}, "lowest_mixture_of_other_formulas": [{"formula": "Ru3Ga2Al", "space_group": "Cmmm", "share_of_atoms": 0.5, "formation_energy_eV_per_atom": -0.46, "structure_is_from": "Alexandria"}, {"formula": "RuGa2", "space_group": "Fddd", "share_of_atoms": 0.375, "formation_energy_eV_per_atom": -0.439, "structure_is_from": "the Materials Project"}, {"formula": "Ru", "share_of_atoms": 0.125}], "energy_above_that_mixture_meV_per_atom": 2}, "notes_on_the_results": {"notes": ["No lower state came from starting with parallel or opposed spins. The first, coarse run had moments, which died in the relaxation."]}, "run_times": {"relaxation_and_ground_state": ["The learned potential PET-MAD, first guess at the structure, which DFT may not use (12 atoms): 10 s on 4 vCPUs (AMD EPYC).", "r²SCAN single point, 10 runs (12 atoms): from 12 s (192 k-points, light settings) to 34 s (192 k-points, spin-polarised, light settings) on 4 vCPUs (AMD EPYC), summing to 4.2 min.", "r²SCAN single point, 2 runs (spin-polarised, light settings): 10 s (24 atoms, 96 k-points) and 11 s (12 atoms, 192 k-points) on 16 vCPUs (AMD EPYC).", "r²SCAN relaxation, 2 runs (12 atoms, 216 k-points, spin-polarised, 4 steps): 19 to 20 s each on 16 vCPUs (AMD EPYC).", "r²SCAN single point with band energies (12 atoms, 270 k-points, bands at 244 k-points): 13 s on 16 vCPUs (AMD EPYC).", "Together these used 37 vCPU-minutes."]}}